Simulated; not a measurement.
{"formula": "Rb2MgU2S6", "space_group": "C2/m", "property": "orbital make-up of the electronic states", "method": {"name": "r²SCAN+rVV10, with Löwdin's projections of the states", "program": "our DFT code", "known_error": "In our tests on 61 crystals, our DFT code and VASP agreed within 0.05 eV on a centre and 1 point on a share nine times in ten, but another choice of orbitals often changes a share by 10 to 60% of itself, and typically moves a centre by 0.1 eV, or by 0.3 for an early metal's d and 0.7 for a metal's p."}, "notes": ["Our DFT code projects the states on free atoms' orbitals, made orthogonal by Löwdin's method, and our own script averages over energy, so counts and shares are approximate.", "A shell's centre is the mean energy of the middle 80% of its filled states, over all its element's atoms, and its marks are the means around their 10% and 90% points. Its count includes its share of the bonds, so a formally empty shell has one too.", "Energies are from the Fermi level, and states are counted down to −12 eV, or −17 for Rb 4p, U 6d and S 3p. A shell may have gaps between its marks, so its centre is a mean and needn't be a level. Weight in a distant band can pull a mark far out, and the centre too.", "In reality the 5f states of U are much changed by spin–orbit coupling and by correlation, which are left out, so their figures are only a rough guide.", "Densities of states are of both spins, and are converged to about 5%, except beside narrow peaks and in dips. Those at the Fermi level are averaged over about 0.1 eV, so beside a steep edge they take in its tail.", "The empty d shell of Rb isn't projected on, though those of Ca, Sr and Ba are. So the other atoms' figures take in part of that weight, and can read up to about a fifth higher than they would beside one of those three.", "The rest of the states lies in shells that aren't named, such as most elements' outer s, or in no orbital, as between the atoms. Most metals' empty p shells aren't projected on, so their neighbours' counts and shares take in part of that weight.", "The d shell of U is wide enough to take in part of the neighbours' states, so its weight in the filled states and at the Fermi level can be too high.", "These states are calculated without spin–orbit coupling, which would split Rb 4p.", "The remaining notes are on the crystal's structure and ground state.", "A partly filled 5f shell has several states in r²SCAN, and a calculation can end in one that is up to 0.1 eV per atom above the lowest, with another gap and another ranking of the magnetic orders.", "The ground state's moments on uranium are the spins alone, without the orbital moments that spin–orbit coupling brings. The real moments on uranium, and their order, may be quite different, or they may vanish.", "r²SCAN puts the filled 5f levels of uranium too high and the empty ones too low, which can close a gap, and then makes its magnetic order unreliable.", "r²SCAN+rVV10 can give a metal moments that are too large, or that the real one lacks, and can choose the wrong order."], "caution": "The crystal's structure or ground state is in some doubt; see the notes after the results.", "structure": {"cell": {"a": 6.844, "b": 11.862, "c": 8.067, "beta": 106.15}, "sites": [["Rb", "4g", 0, 0.1636, 0], ["Mg", "2c", 0, 0, 0.5], ["U", "4h", 0, 0.3342, 0.5], ["S", "4i", 0.2669, 0, 0.3168], ["S", "8j", 0.2275, 0.1677, 0.6876]], "relaxed_in": "r²SCAN+rVV10", "starting_structure": "a calculated one from the Alexandria database"}, "values": {"filled_shells": {"Rb 4p": {"electrons_per_atom": 6.0, "centre_eV": -11.8, "lower_mark_eV": -12.4, "upper_mark_eV": -11.6}, "U 6d": {"electrons_per_atom": 2.4, "centre_eV": null, "lower_mark_eV": null, "upper_mark_eV": -2.7}, "U 5f": {"electrons_per_atom": 2.9, "centre_eV": -1.22, "lower_mark_eV": -3.0, "upper_mark_eV": -0.2}, "S 3p": {"electrons_per_atom": 4.7, "centre_eV": -3.2, "lower_mark_eV": -4.5, "upper_mark_eV": -2.3}}, "states_at_the_fermi_level_per_eV_per_atom": 0.2, "mean_states_per_eV_per_atom_in_ranges_from_the_fermi_level": {"−1.5 to 0 eV": 0.24, "−0.3 to 0 eV": 0.23, "0 to 0.3 eV": 0.22, "0 to 1.5 eV": 0.81}, "shares_at_the_fermi_level_percent": {"U 5f": 83, "S 3p": 10, "U 6d": 5, "the rest": 3}, "states_at_the_fermi_level_per_eV_per_atom_of_its_element": {"U 6d": 0.05, "U 5f": 0.91, "S 3p": 0.035}}, "ground_state": {"method": "r²SCAN+rVV10", "program": "our DFT code", "energy_above_hull_meV_per_atom": 26, "magnetic_order": "ferromagnetic", "kind_of_order_is_decided_in_this_method": false}, "notes_on_the_results": {"notes": ["Part of U 6d lies far down, among the s bands, which pull its lower mark down to −13.1 eV, and can pull its centre too, which comes out at −5.33 eV, so neither is given as a value.", "Within 1.5 eV of the Fermi level the density of states, per eV and atom and averaged over about 0.1 eV, is highest (2.83) at +1.45 eV. Unaveraged, it is under 0.002, as in a gap or a very light band, from about −2.07 to −0.93 eV.", "The remaining notes are on the crystal's structure and ground state.", "The magnetic order is undecided, since the lowest states are too close to rank with confidence.", "The ground state's bands, in r²SCAN+rVV10, touch or overlap only slightly, and that functional can close a real gap."]}, "run_times": {"this_property": ["Our DFT code, r²SCAN+rVV10 single point with density of states (11 atoms, 180 k-points, 1,296-point k-mesh for the density of states, spin-polarised): 2.2 min on 16 vCPUs (Intel Xeon)."]}}